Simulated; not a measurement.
{"formula": "Ag3NSeO3", "space_group": "R3c", "property": "point defect", "of": {"defect": "interstitial O"}, "method": {"name": "HSE06 supercell at one k-point, with the atoms held where r²SCAN left them after a search in PBEsol, and corrected for its size", "program": "VASP 6.6.1, with our DFT code for the band gap and the permittivities, and pydefect 0.10.1 for the correction", "known_error": "This sort of defect wasn't checked systematically, but donors' levels deeper than 0.1 eV were 0.3 eV from measured ones on average, and anion vacancies' 0.5 eV."}, "notes": ["Charges from 0 to −2 were calculated, in a supercell of 64 atoms whose images lie 10.5 Å apart. There, at one mean-value k-point, away from Γ, VASP relaxed ten defect structures with PBEsol, and then, with r²SCAN, the best at each charge that the defect held. A relaxation stops, often at its first step in the second functional, once it is predicted to gain under 4 meV more in the first or 8 meV in the second, and that gain is counted. One that runs out of steps may have up to 50 meV left. The size correction (after Kumagai and Oba) uses a static permittivity of 8.1 to 10.6 by axis.", "Each charge's spin was chosen at a k-point that splits degenerate levels, and in PBEsol unless another came close there, so a higher one may be the true one. Only its likeliest places were calculated, so a lower one may have been missed. Only the nearest neighbours are listed, so longer bonds may be left out.", "The remaining notes are on the crystal's structure and ground state.", "r²SCAN puts Cu's and Ag's filled d levels too high, so such a compound's gap is typically 0.8 to 1.5 eV too narrow, and can close."], "caution": "Some of these results are doubtful; see the notes after them.", "values": {"host_band_gap_eV": 1.85, "stable_charges": [0, -1], "further_charges_may_be_stable": true, "transition_levels": [{"charges": "0/-1", "above_valence_band_eV": 1.04, "below_conduction_band_eV": 0.82}]}, "structure": {"cell": {"a": 8.462, "c": 11.555}, "sites": [["Ag", "18b", 0.0609, 0.2614, 0], ["N", "6a", 0, 0, 0.068], ["Se", "6a", 0, 0, 0.2174], ["O", "18b", 0.0733, 0.2086, 0.2726]], "relaxed_in": "r²SCAN", "starting_structure": "a measured one from the Crystallography Open Database"}, "ground_state": {"method": "r²SCAN", "program": "our DFT code", "energy_above_hull_meV_per_atom": 327, "magnetic_order": "none"}, "notes_on_the_results": {"notes": ["VASP then ran HSE06 on three of the defect's structures and on the perfect cell, with the atoms held. Those are the states that were stable in r²SCAN or might become so, and the hybrid hasn't tested any other charge. The valence-band top is the perfect cell's highest level, moved by r²SCAN's step from its k-point to the true top, and the gap of 1.9 eV is HSE06's by our DFT code.", "As the Fermi level rises through the gap, the defect's charge goes from 0 to −1. (0/−1) lies 1.04 eV above the valence-band top and 0.82 eV below the conduction-band bottom. No positive state was found to be stable in the gap.", "Counting from the valence-band top, the study from r²SCAN's energies, in the same gap, has (0/−1) at 1.39 eV.", "At a charge of −1, with one unpaired electron and 76% of the atoms' spin on one N, one Ag and one O, it has 1 Se at 1.76 Å and 2 Ag at 2.31 to 2.34 Å, and one O atom has moved 1.0 Å away from it. At a charge of 0, it has 1 Se at 1.75 Å and 2 Ag at 2.28 to 2.38 Å, and one O atom has moved 1.1 Å away from it.", "At a charge of 0, HSE06 leaves a force of 0.8 eV/Å, net of any in the perfect cell, on an atom, so that state might gain up to some tenths of an eV by relaxing.", "No run was made at a positive charge, since the search stops where PBEsol shows no level of the defect's own for more holes, so such a state isn't ruled out."]}, "run_times": {"this_property": ["Our DFT code, r²SCAN single point (16 atoms, 50 k-points): 12 s on 4 vCPUs (AMD EPYC).", "Our DFT code, HSE06 single point (16 atoms, 80 k-points): 56 s on 16 vCPUs (AMD EPYC).", "Our DFT code, r²SCAN single point with band energies (16 atoms, 108 k-points, bands at 4 k-points): 10 s on 4 vCPUs (AMD EPYC).", "Our DFT code, r²SCAN DFPT Γ-point phonons, permittivity and Born charges with their ground state (16 atoms, 108 k-points, further k-points of its own for the field's response): 1.9 min on 16 vCPUs (AMD EPYC).", "pydefect, finite-size charge corrections, 8 runs: 2 to 3 s each on 4 vCPUs, summing to 18 s.", "Its runs, timed or not, include those on the perfect crystal, and the semilocal search for the defect's structures."]}}